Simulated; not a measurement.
{"formula": "CaO", "space_group": "Fm-3m", "property": "point defect", "of": {"defect": "interstitial O"}, "method": {"name": "DD-RSH-CAM supercell at one k-point, with the atoms held where r²SCAN left them after a search in PBEsol, and corrected for its size", "program": "VASP 6.6.1, with our DFT code for the band gap and the permittivities, and pydefect 0.10.1 for the correction", "known_error": "This sort of defect wasn't checked systematically, but donors' levels deeper than 0.1 eV were 0.4 eV from measured ones on average, and anion vacancies' 0.2 eV."}, "notes": ["VASP then ran DD-RSH-CAM on four of the defect's structures and on the perfect cell, with the atoms held. Those are the states that were stable in r²SCAN or might become so, and the hybrid hasn't tested any other charge. The valence-band top is the perfect cell's highest level, moved by r²SCAN's step from its k-point to the true top, and the gap of 7.1 eV is DD-RSH-CAM's by our DFT code. DD-RSH-CAM's share of exact exchange falls from 100% at short range to 28% at long range, which is the inverse of the crystal's electronic permittivity, and is half way between at 0.3 Å.", "Each charge's spin was chosen in PBEsol, at a k-point that splits degenerate levels, so a higher one may be the true one. Only the nearest neighbours are listed, so longer bonds may be left out.", "In our tests on nine oxides of Zn, Cd or main-group metals, DD-RSH-CAM's gap was always wider than the measured one, by 0.7 eV on average. So this gap may be too wide, and levels may lie nearer one edge or both than is given.", "The remaining notes are on the crystal's structure and ground state.", "The gap in r²SCAN is typically 20 to 30% too narrow, by our tests."], "caution": "Some of these results are doubtful; see the notes after them.", "structure": {"cell": {"a": 4.795}, "sites": [["Ca", "4a", 0, 0, 0], ["O", "4b", 0.5, 0.5, 0.5]], "relaxed_in": "r²SCAN", "starting_structure": "a measured one from the Crystallography Open Database"}, "values": {"host_band_gap_eV": 7.06, "stable_charges": [1, 0, -2], "transition_levels": [{"charges": "+1/0", "above_valence_band_eV": 0.99, "below_conduction_band_eV": 6.07}, {"charges": "0/-2", "above_valence_band_eV": 4.81, "below_conduction_band_eV": 2.25}]}, "ground_state": {"method": "r²SCAN", "program": "our DFT code", "energy_above_hull_meV_per_atom": 0, "magnetic_order": "none"}, "notes_on_the_results": {"notes": ["Charges from +2 to −2 were calculated, in a supercell of 54 atoms whose images lie 10.2 Å apart. There, at one mean-value k-point, away from Γ, VASP relaxed 14 defect structures with PBEsol, and then, with r²SCAN, the best at each charge that the defect held. A relaxation stops, often at its first step in the second functional, once it is predicted to gain under 4 meV more in the first or 8 meV in the second, and that gain is counted. One that runs out of steps may have up to 50 meV left. The size correction (after Kumagai and Oba) uses a static permittivity of 14.0.", "As the Fermi level rises through the gap, the defect's charge goes from +1 to 0, then −2. (+1/0) lies 0.99 eV above the valence-band top and 6.07 eV below the conduction-band bottom. (0/−2) lies 4.81 eV above the valence-band top and 2.25 eV below the conduction-band bottom. It takes more than one electron at once (negative U), and there the charge −1 lies 0.39 eV higher.", "Counting from the valence-band top, the study from r²SCAN's energies, in HSE06's gap of 5.3 eV, has (+1/0) at 0.50 eV; (0/−2) at 3.45 eV. That puts (+1/0) 4.81 eV and (0/−2) 1.86 eV below HSE06's conduction-band bottom.", "At a charge of −2, it has 4 Ca at 2.07 Å and 4 O at 2.47 Å. At a charge of 0, it has 1 O at 1.46 Å, and one O atom has moved 0.7 Å away from it. At a charge of +1, with one unpaired electron and 75% of the atoms' spin on two O, it has 1 O at 1.41 Å.", "At a charge of +1, DD-RSH-CAM leaves a force of 4.6 eV/Å, net of any in the perfect cell, on an atom, so that state might gain up to some tenths of an eV by relaxing."]}, "run_times": {"this_property": ["Our DFT code, r²SCAN DFPT permittivity and Born charges with their ground state (2 atoms, 7×7×7 k-mesh, 7×7×7 k-mesh for the density and further k-points of its own for the field's response): 5 s on 4 vCPUs (AMD EPYC).", "Our DFT code, RPA@r²SCAN dielectric matrix at one q-point with its ground state (2 atoms, 16 k-points, 247 empty bands, 150 eV screening cutoff): 2 s on 4 vCPUs (AMD EPYC).", "Our DFT code, DD-RSH-CAM single point (2 atoms, 6×6×6 k-mesh): 3 s on 16 vCPUs (Intel Xeon).", "Our DFT code, r²SCAN single point (2 atoms, 7×7×7 k-mesh): 4 s on 4 vCPUs (Intel Xeon).", "Our DFT code, HSE06 single point (2 atoms, 6×6×6 k-mesh): 2 s on 16 vCPUs (Intel Xeon).", "Our DFT code, r²SCAN single point with band energies (2 atoms, 9×9×9 k-mesh, bands at 4 k-points): 4 s on 4 vCPUs (Intel Xeon).", "Our DFT code, r²SCAN DFPT Γ-point phonons, permittivity and Born charges with their ground state (2 atoms, 7×7×7 k-mesh, 7×7×7 k-mesh for the density and further k-points of its own for the field's response): 7 s on 4 vCPUs (Intel Xeon).", "pydefect, finite-size charge corrections, 17 runs: 2 to 3 s each on 4 vCPUs, summing to 44 s.", "Its runs, timed or not, include those on the perfect crystal, and the semilocal search for the defect's structures."]}}